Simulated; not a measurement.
{"formula": "SrAgTaS4", "space_group": "P2_1/m", "property": "relaxed structure and formation energy", "method": {"name": "r²SCAN+rVV10", "program": "dft"}, "notes": ["The values with spin–orbit coupling rest on a further run, with no atom moved. All the others leave it out.", "The hull is built from a list of measured and predicted phases of these elements, in the same method. Most of those were relaxed by a learned potential and then loosely by DFT, which in a few left the potential's cell as it was.", "In our tests the cohesive energies of 22 transition metals missed by 0.4 eV per atom on average, and a compound carries its elements' errors in proportion.", "A label such as S1 counts that element's sites, in the structure's order.", "Our list of phases has no other structure of this formula, so none was compared.", "r²SCAN+rVV10 puts Cu's and Ag's filled d levels too high, so such a compound's gap is typically 0.6 to 1.1 eV too narrow, and can close."], "caution": "Some of these results are doubtful; see the notes after them.", "values": {"formation_energy_eV_per_atom": -1.228, "energy_above_hull_meV_per_atom": 74, "cohesive_energy_eV_per_atom": 4.91, "band_gap_eV": 2.24, "gap_is_direct": false, "least_direct_gap_eV": 2.47, "density_g_per_cm3": 4.96, "volume_Å3_per_atom": 24.15, "magnetic_order": "none", "formation_energy_with_spin_orbit_eV_per_atom": -1.226, "band_gap_with_spin_orbit_eV": 2.22, "least_direct_gap_with_spin_orbit_eV": 2.45, "dimensions_of_bonding": 3, "is_polar": false, "nearest_neighbours_Å": {"Ta–S": 2.27, "Ag–S": 2.55, "Sr–S": 2.95}, "neighbours": {"Ag": "6 S (4 at 2.55 to 2.77 and 2 at 3.34 Å) and 2 Ta at 3.06 and 3.29 Å [2 more S at 3.71 Å]", "Sr": "8 S (6 at 2.95 to 3.17 and 2 at 3.66 Å) and 1 Ta at 3.62 Å [1 more S at 3.78 Å]", "Ta": "4 S (1 at 2.27 and 3 at 2.28 Å) and 2 Ag at 3.06 and 3.29 Å [TaS₄ tetrahedron, angles 101 to 115°]", "S1": "1 Ta at 2.28 Å, 1 Ag at 2.77 Å and 3 Sr (1 at 2.95 and 2 at 3.66 Å)", "S2": "1 Ta at 2.27 Å, 1 Ag at 2.55 Å (Ta–S–Ag 79°) and 1 Sr at 2.96 Å", "S3": "1 Ta at 2.28 Å, 2 Ag at 2.74 and 3.34 Å and 2 Sr at 3.00 and 3.17 Å"}, "shortest_distances_of_other_pairs_Å": {"Ag–Sr": 3.78}, "lowest_mixture_of_other_formulas": [{"formula": "Sr17Ta10S42", "space_group": "P1", "share_of_atoms": 0.58, "formation_energy_eV_per_atom": -1.81, "structure_is_from": "the Materials Project"}, {"formula": "AgTaS3", "space_group": "Cmcm", "share_of_atoms": 0.294, "formation_energy_eV_per_atom": -0.815, "structure_is_from": "the Materials Project"}, {"formula": "Ag2S", "space_group": "P2_1/c", "share_of_atoms": 0.126, "formation_energy_eV_per_atom": -0.107, "structure_is_from": "the Materials Project"}], "energy_above_that_mixture_meV_per_atom": 74}, "structure": {"cell": {"a": 6.23, "b": 7.042, "c": 7.95, "beta": 104.18}, "sites": [["Ag", "2e", 0.2306, 0.25, 0.3979], ["Sr", "2e", 0.2721, 0.25, 0.9317], ["Ta", "2e", 0.7242, 0.25, 0.3173], ["S", "2e", 0.8953, 0.25, 0.0951], ["S", "2e", 0.9538, 0.25, 0.5877], ["S", "4f", 0.4836, 0.0012, 0.2637]], "relaxed_in": "r²SCAN+rVV10", "before_relaxation": {"source": "a calculated one from the Alexandria database", "space_group": "P2_1/m", "cell": {"a": 6.135, "b": 8.174, "c": 7.866, "beta": 102.35}, "sites": [["Ag", "2e", 0.2282, 0.25, 0.3468], ["Sr", "2e", 0.3055, 0.25, 0.9051], ["Ta", "2e", 0.7317, 0.25, 0.2962], ["S", "2e", 0.8957, 0.25, 0.0615], ["S", "2e", 0.9763, 0.25, 0.5601], ["S", "4f", 0.493, 0.0292, 0.2539]]}}, "notes_on_the_results": {"notes": ["DFT reaches this structure both by itself and after a learned potential has taken the relaxation's first steps. No distortion of lower symmetry was looked for, except any that an order of spins or orbitals brings, so the crystal may be unstable against one.", "The crystal's relaxation moved far from the starting structure.", "Through its 6 S, Ag shares faces with 2 Sr, edges with 2 Ag and 2 Ta, and corners with 6 Sr and 2 Ta. Through its 8 S, Sr shares faces with 2 Ag, edges with 4 Sr and 3 Ta, and corners with 6 Ag, 2 Sr and 2 Ta. Through its 4 S, Ta shares edges with 2 Ag and 3 Sr, and corners with 2 Ag and 2 Sr.", "The formation energy is relative to fcc Ag, fcc Sr (ferromagnetic in r²SCAN+rVV10, unlike the real metal; the moments lower that metal by about 8 meV per Sr atom), bcc Ta and orthorhombic S₈.", "No moments survive from a start with parallel spins.", "The band gap is indirect, from the zone-boundary point k = (0.5, 0, 0) to a point near k = (0.05, 0, −0.25). The least direct gap lies at a point near k = (0.01, 0.44, 0.49). Here k is in the reciprocal axes of the conventional cell."], "on_the_method": {"known_error": "On compounds with a large volume per atom in our tests, it missed measured formation enthalpies by 0.06 eV per atom and volumes by 1.7% on average. Its competing phases and elements may have used any of our builds. Put on one zero, their energies agreed within 0.13 meV per atom in nine of ten, but about one magnetic run in fifty ended in another state."}}, "run_times": {"relaxation_and_ground_state": ["The learned potential PET-MAD, first guess at the structure, which DFT may not use (14 atoms): 19 s on 4 vCPUs (AMD EPYC).", "r²SCAN+rVV10 single point, 3 runs (14 atoms): from 13 s (24 k-points) to 19 s (30 k-points, spin-polarised) on 4 vCPUs (AMD EPYC), summing to 50 s.", "r²SCAN+rVV10 single point (14 atoms, 120 k-points): 10 s on 16 vCPUs (AMD EPYC).", "r²SCAN+rVV10 relaxation, 3 runs (14 atoms): from 7 s (24 k-points, 2 steps) to 12 s (20 k-points, 7 steps) on 16 vCPUs (AMD EPYC), summing to 31 s.", "r²SCAN+rVV10 single point with band energies, 3 runs (14 atoms, 30 k-points): from 8 s (bands at 24 k-points) to 11 s (bands at 66 k-points) on 16 vCPUs (AMD EPYC), summing to 30 s.", "r²SCAN+rVV10+SOC single point with band energies (14 atoms, 24 k-points, bands at 15 k-points): 7 s on 16 vCPUs (AMD EPYC).", "Together these used 25 vCPU-minutes."]}}